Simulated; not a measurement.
{"formula": "Sc2Au4Zn5", "space_group": "Fmmm", "property": "orbital make-up of the electronic states", "method": {"name": "r²SCAN, with Löwdin's projections of the states", "program": "our DFT code", "known_error": "In our tests on 61 crystals, our DFT code and VASP agreed within 0.05 eV on a centre and 1 point on a share nine times in ten, but another choice of orbitals often changes a share by 10 to 60% of itself, and typically moves a centre by 0.1 eV, or by 0.3 for an early metal's d and 0.7 for a metal's p."}, "notes": ["Our DFT code projects the states on free atoms' orbitals, made orthogonal by Löwdin's method, and our own script averages over energy, so counts and shares are approximate.", "A shell's centre is the mean energy of the middle 80% of its filled states, over all its element's atoms, and its marks are the means around their 10% and 90% points. Its count includes its share of the bonds, so a formally empty shell has one too.", "In our tests against measurement (in arXiv:1505.05245 and arXiv:2007.11150), r²SCAN put the d states of Zn and Cd 1.6 to 3.2 eV too high.", "Energies are from the Fermi level, and states are counted down to −12 eV, or −17 for Sc 3d and Zn 3d. A shell may have gaps between its marks, so its centre is a mean and needn't be a level. Weight in a distant band can pull a mark far out, and the centre too.", "Densities of states are of both spins, and are converged to about 5%, except beside narrow peaks and in dips. Those at the Fermi level are averaged over about 0.1 eV, so beside a steep edge they take in its tail.", "The d shell of Sc is wide enough to take in part of the neighbours' states, so its weight in the filled states and at the Fermi level can be too high.", "These states are calculated without spin–orbit coupling, which would split Au 5d."], "caution": "Some of these results are doubtful; see the notes after them.", "values": {"filled_shells": {"Sc 3d": {"electrons_per_atom": 2.0, "centre_eV": -1.97, "lower_mark_eV": -6.3, "upper_mark_eV": -0.2}, "Au 5d": {"electrons_per_atom": 9.7, "centre_eV": -5.15, "lower_mark_eV": -6.8, "upper_mark_eV": -3.7}, "Zn 3d": {"electrons_per_atom": 10.0, "centre_eV": -7.62, "lower_mark_eV": -8.2, "upper_mark_eV": -6.7}}, "states_at_the_fermi_level_per_eV_per_atom": 0.29, "mean_states_per_eV_per_atom_in_ranges_from_the_fermi_level": {"−1.5 to 0 eV": 0.4, "−0.3 to 0 eV": 0.39, "0 to 0.3 eV": 0.26, "0 to 1.5 eV": 0.35}, "shares_at_the_fermi_level_percent": {"Sc 3d": 47, "Au 5d": 5, "Zn 3d": 1, "the rest": 48}, "states_at_the_fermi_level_per_eV_per_atom_of_its_element": {"Sc 3d": 0.75, "Au 5d": 0.038, "Zn 3d": 0.004}}, "structure": {"cell": {"a": 5.134, "b": 8.692, "c": 17.543}, "sites": [["Sc", "8i", 0, 0, 0.3866], ["Au", "16m", 0, 0.1632, 0.1298], ["Zn", "4a", 0, 0, 0], ["Zn", "8e", 0.25, 0.25, 0], ["Zn", "8f", 0.25, 0.25, 0.25]], "relaxed_in": "r²SCAN", "starting_structure": "a guess, made by putting other elements into a known structure and scaling its cell"}, "ground_state": {"method": "r²SCAN", "program": "our DFT code", "energy_above_hull_meV_per_atom": 49, "magnetic_order": "none"}, "notes_on_the_results": {"notes": ["Within 1.5 eV of the Fermi level the density of states, per eV and atom and averaged over about 0.1 eV, is highest (0.73) at the upper end of that range. Within 1.5 eV of the Fermi level it is lowest (0.25) at +0.15 eV.", "The rest of the states lies in shells that aren't named, such as most elements' outer s, or in no orbital, as between the atoms. At the Fermi level it is so large that the named shells are a poor description. Most metals' empty p shells aren't projected on, so their neighbours' counts and shares take in part of that weight."]}, "run_times": {"this_property": ["Our DFT code, r²SCAN single point with density of states (11 atoms, 8×8×8 k-mesh, 15×15×15 k-mesh for the density of states): 50 s on 16 vCPUs (AMD EPYC)."]}}